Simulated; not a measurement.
{"formula": "MgFeF4", "space_group": "C2/c", "property": "vacancy", "of": {"defect": "Mg vacancy", "charge": 0}, "method": {"name": "r²SCAN+U (U = 2.5 eV on Fe) supercell, relaxed in a fixed cell", "program": "dft", "known_error": ""}, "notes": ["It is in an antiferromagnetic supercell of 96 atoms that repeats every 10.1 Å.", "In the compound the chemical potential of Mg is at most its element's, and wherever it is lower, the vacancy costs less by as much.", "Only the neutral defect was calculated, though in a crystal with a gap a charged one may cost less.", "The remaining notes are on the crystal's structure and ground state.", "In our tests on five chlorides and bromides, the gap in r²SCAN with a U was up to 1.5 eV too narrow. We have tested no fluoride, whose gap may be several eV too narrow.", "r²SCAN+U can choose the wrong magnetic order, or give one to a crystal that really has none."], "caution": "The crystal's structure or ground state is in some doubt; see the notes after the results.", "structure": {"cell": {"a": 6.861, "b": 10.843, "c": 4.915, "beta": 132.74}, "sites": [["Mg", "4e", 0, 0.0867, 0.25], ["Fe", "4e", 0, 0.654, 0.25], ["F", "8f", 0.1842, 0.2032, 0.1834], ["F", "8f", 0.2337, 0.0432, 0.7853]], "relaxed_in": "r²SCAN+U (U = 2.5 eV on Fe)", "starting_structure": "a calculated one from the Alexandria database"}, "values": {"formation_energy_with_its_atom_put_in_its_element_eV": 7.1, "element_as": "hcp Mg (space group P6_3/mmc)", "change_of_net_moment_muB": null}, "ground_state": {"method": "r²SCAN+U", "program": "dft", "energy_above_hull_meV_per_atom": 53, "magnetic_order": "antiferromagnetic", "kind_of_order_is_decided_in_this_method": false}, "notes_on_the_results": {"notes": ["Relaxing moves the nearest atoms: 6 F by 0.17 to 0.33 Å outwards. The distances that shorten by 0.4 Å or more, to under 3.6 Å, are 1 F–Fe from 2.89 to 2.37 Å and 1 F–F from 3.90 to 3.39 Å.", "It has a net moment of 1.14 μB. This cell's electrons don't divide between the spins in whole numbers, as a lone defect's would, so its moment is unsure. The crystal's gap in r²SCAN+U is 3.28 eV, and the vacancy leaves 3.0 empty states in it, about 0.6 eV above the valence band, and 1.0 empty states in it, about 1.3 eV above the valence band, and 1.0 empty states in it, about 1.7 eV above the valence band, and 3.0 empty states in it, about 2.8 eV above the valence band, and 1.0 empty states about 0.2 eV above the valence band. Further empty levels lie down to about 0.2 eV under the conduction band, and its filled levels lie up to about 0.2 eV above the valence band.", "If Mg's charge in the crystal is +2, as was assumed, its vacancy leaves two holes. A U can hold them on single atoms, so relaxations were started with them on chosen atoms, and with none chosen. In the lowest, they go partly to 1 Fe at 3.6 Å and 1 Fe at 3.7 Å from the empty site. The moment within those atoms' spheres is 3.7 to 4.0 μB, against 3.5 in the crystal. Of the four starts, one ended in that state. The start on 1 Fe at 3.5 Å and 1 Fe at 3.6 Å ended with them partly on 2 Fe at 3.6 Å and 2 Fe at 3.7 Å, 0.05 eV higher. The start on 1 Fe at 4.7 Å and 1 Fe at 6.2 Å ended with them partly on 2 Fe at 3.6 Å and 2 Fe at 3.7 Å, 0.05 eV higher. The start with none chosen ended with them partly on 2 Fe at 3.6 Å and 2 Fe at 3.7 Å, 0.05 eV higher. No start put a lone hole on a single anion. Other placements may be lower.", "A learned potential (PET-OMat) gave DFT its first guess, and found no other low minimum by pushing the atoms around this vacancy. Two further starting structures for DFT had a new bond between two of the vacancy's anions. One of those gave the lowest form, though those anions moved apart again. Also relaxed: the same site from its first guess, 0.05 eV higher (its largest move is F's 0.35 Å).", "The remaining notes are on the crystal's structure and ground state.", "The magnetic order is undecided, since the lowest states are too close to rank with confidence."]}, "run_times": {"this_property": ["The learned potential PET-OMat, relaxations of a supercell with a vacancy (95 atoms, 1 defect position): 46 s on 16 vCPUs (AMD EPYC).", "r²SCAN+U relaxation in a fixed cell, 12 runs (6 k-points, spin-polarised): from 95 s (96 atoms, 5 steps) to 7.5 min (95 atoms, 18 steps) on 16 vCPUs, summing to 61 min.", "r²SCAN+U single point (24 atoms, 24 k-points, spin-polarised): 36 s on 4 vCPUs (Intel Xeon).", "r²SCAN+U single point, 3 runs (spin-polarised): from 39 s (24 atoms, 64 k-points) to 3.2 min (95 atoms, 16 k-points) on 16 vCPUs (Intel Xeon), summing to 6.8 min.", "Together these used 18 vCPU-hours.", "Its runs, timed or not, include those on the perfect crystal, but not any shared ones behind its element's energy."]}}